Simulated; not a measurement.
{"formula": "LaPd9Bi2", "space_group": "P4/mmm", "property": "plasma frequency and Fermi velocity", "method": {"name": "r²SCAN", "program": "The DFT code and BoltzTraP2 26.3.1", "known_error": "In our tests on 28 metals, its plasma frequencies missed the measured ones by 13% in the median and were mostly too high, most of all in the magnets Fe and FeSn, at 1.7 and 2.6 times the measured."}, "notes": ["BoltzTraP2 interpolated the bands from 243 irreducible k-points. The sums over the Fermi surface are at 300 K, without spin–orbit coupling. The plasma frequency is Drude's, unscreened. All electrons are taken to have one mean free path λ, which isn't calculated. Correlations that make electrons heavier are left out."], "values": {"plasma_frequency_eV": 2.95, "rms_fermi_velocity_1e5_m_per_s": 3.76, "resistivity_times_mean_free_path_1e-16_ohm_m2": 23.5, "lowest_plasma_frequency_eV": 2.23, "highest_plasma_frequency_eV": 3.25, "resistivity_times_mean_free_path_along_best_axis_1e-16_ohm_m2": 19.1, "resistivity_times_mean_free_path_along_worst_axis_1e-16_ohm_m2": 43.3}, "structure": {"cell": {"a": 4.155, "c": 12.28}, "sites": [["La", "1a", 0, 0, 0], ["Pd", "1c", 0.5, 0.5, 0], ["Pd", "2e", 0, 0.5, 0.5], ["Pd", "2h", 0.5, 0.5, 0.34], ["Pd", "4i", 0, 0.5, 0.1732], ["Bi", "2g", 0, 0, 0.3352]], "relaxed_in": "r²SCAN", "starting_structure": "a calculated one from the Alexandria database"}, "ground_state": {"method": "r²SCAN", "program": "dft", "energy_above_hull_meV_per_atom": 34, "magnetic_order": "none"}, "notes_on_the_results": {"notes": ["The plasma frequency is 3.25 eV in the ab plane and 2.23 along c, with a root mean square of 2.95. On their own k-mesh, these sums have 0.42 states per eV and atom at the Fermi level.", "The resistivity times λ is 19.1 × 10⁻¹⁶ Ω m² in the ab plane and 43.3 along c, with a harmonic mean of 23.5."]}, "run_times": {"this_property": ["r²SCAN single point with band energies (12 atoms, 196 k-points, bands at 50 k-points): 26 s on 4 vCPUs (AMD EPYC).", "r²SCAN single point with band energies, 4 runs (12 atoms, 196 k-points): from 14 s (bands at 105 k-points) to 29 s (bands at 320 k-points) on 16 vCPUs (AMD EPYC), summing to 82 s.", "BoltzTraP2, band interpolation and Boltzmann transport, 3 runs (12 atoms, 6 bands): from 4 s (50 irreducible k-points) to 4 s (243 irreducible k-points) on 4 vCPUs (AMD EPYC), summing to 12 s.", "Together these used 24 vCPU-minutes."]}}